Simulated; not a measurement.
{"film": "fluorosilicate glass (SiOF) with 7% F", "guest": "Re", "charge": "0", "method": "Plane-wave PAW DFT in our DFT code, at Γ, in fixed periodic cells with one added atom of the guest. Many starts were proposed by a learned potential, and r²SCAN found every structure here, with a cutoff of 330 eV, coarse grids and a held total spin. Energies are single points at those structures, with a free spin and the program's search for lower electronic states, in r²SCAN, r²SCAN+rVV10 and PBEsol at 570 eV, and in HSE06 and DD-PBE0 at 510 eV. (The cutoffs are smooth, and the program's warnings quote their upper ends, 10% higher.) Another method may prefer another site, spin or path than r²SCAN's. DD-PBE0 is PBE0 with 1/ε∞ of exact exchange, here 0.48. A full shell with a wide gap was tested for a magnetic state only in r²SCAN. There is no spin–orbit coupling, and no thermal or zero-point term. A cell's highest filled and lowest empty Kohn–Sham levels are given where they lie at the guest, shifted for its images, which can put them outside the gap.", "cells": "The film is modelled by 5 periodic cells, with no surface, which were chosen from 12 for a low energy and a wide gap. Each was built from chosen groups, with no dangling bond, by Wooten, Winer and Weaire's bond switching on our own rough springs, at a chosen 2.1 g/cm³, so its chemistry is assumed, and a deposited film has more defects. The learned potential PET-MAD-S 1.6 then relaxed each, with or without a brief anneal, and kept whichever of 50 or more local disturbances lowered it, and r²SCAN+rVV10 relaxed it to zero stress. This record uses 3 of them.", "check_against_measurements": "This film and charge haven't been checked. In the method's main check, which it missed, singly charged ions' barriers in SiO₂ and As₂Se₃ were about a quarter too low. Six looser comparisons were from 56% too low to 31% too high, and four disputed or doubtful measurements were missed by factors of 2 to 9.", "known_errors": "Cells' barriers scatter by a median 21% of their mean. A missed chain leaves a barrier too high, and a missed site too low. Searched twice as hard from another seed, 11 barriers under 2.8 eV moved by a mean of 7% (37% at worst). Higher ones are usually too high: 11 moved by a mean of 12% (39% at worst), mostly downwards. The RPA, at r²SCAN's structures, differed from 113 full shells' barriers by a mean of 4%, and VASP's r²SCAN from 14 barriers by 1%. In cells four times as large, 9 barriers at charge +1 moved by a mean of 1.4%, and 3 other saddles weren't found again. Real films have rarer and deeper traps, and other defects, than a few small cells do.", "film_alone": {"atoms_in_a_cell": {"Si": 36, "F": 8, "O": 68}, "density_g_per_cm3": 2.2, "r²SCAN_permittivity_at_Γ_as_a_median_of_three_cells": {"static": 3.58, "optical": 2.07}, "gap_at_Γ_eV": {"r²SCAN": 6.57, "r²SCAN+rVV10": 6.45, "PBEsol": 5.86, "HSE06": 7.68, "DD-PBE0": 10.86}}, "definitions": "A cell's barrier is the highest top on the lowest chain of hops found that takes the guest from its lowest site to a site at least 10 Å away, and counts from the lowest site. The search, in r²SCAN, pulled the guest from the low sites in many directions, ran elastic bands between some of them, converged the saddles that mattered, and relaxed to both sides of each. The other methods were run only at the first site and r²SCAN's one or two highest tops, so they can miss their own highest. It's that atom's own barrier, with no field and no other defect. The charge is the whole cell's, and the barrier has no correction for its images. The film's strain energy is that of its atoms as they stand, with the guest taken away, over the untouched film. Its lasting change compares the last site with the first, each emptied and relaxed. Two of the film's atoms count as bonded up to 0.33 Å over their covalent radii's sum, unless both are Si, Ge, B or P and they share two or more N, O or C neighbours. A bond is listed as broken or made only if their distance also changes by over 0.5 Å, and a metal's contacts with metals, Si or Ge aren't listed.", "this_charge's_mean_energy_over_the_stablest_at_mid-gap_eV": {"r²SCAN": 0.0, "HSE06": 0.28}, "methods_spread_percent_of_r²SCAN's": 15, "methods_agree_on_the_cells'_order": false, "rates": {"about": "log₁₀ of the rate a second of such a move, from each method's mean barrier, with an assumed prefactor of 10¹³ a second, no field, and the film and the charge unchanged. An error of 0.2 eV is 1.5 powers of ten at 400 °C.", "100 °C": {"r²SCAN": -16.4, "r²SCAN+rVV10": -16.0, "PBEsol": -18.5, "HSE06": -15.8, "DD-PBE0": -14.1, "r²SCAN's_slowest_and_fastest_cells": [-22.7, -10.9]}, "400 °C": {"r²SCAN": -3.3, "r²SCAN+rVV10": -3.1, "PBEsol": -4.4, "HSE06": -2.9, "DD-PBE0": -2.0, "r²SCAN's_slowest_and_fastest_cells": [-6.8, -0.2]}}, "by_cell": {"cell 1": {"search": "13 paths that a learned potential proposed, 192 pulls (30 of them drawing together atoms of the film that had lost a bond) and 15 bands met 145 sites and 33 converged saddles, in 10,554 force calls, of which the last 3,776 gained little or nothing.", "r²SCAN": {"first_site": {"film's_bonds_changed": {"broken": {"Si–F": 1, "Si–O": 1}}, "neighbours_Å": "O 1.92, F 1.93, Si 2.45, F 2.45, Si 2.47", "guest's_Bader_charge_e": 0.76, "cell's_moment_μB": 3.0, "guest's_Hirshfeld_moment_μB": 2.4, "highest_filled_level": {"over_the_film's_valence_edge_eV": 2.62, "share_on_the_guest": 0.59}, "lowest_empty_level": {"over_the_film's_valence_edge_eV": 3.8, "share_on_the_guest": 0.7}, "film's_strain_energy_eV": 11.37, "atoms_within_3.6_Å_of_the_guest_xyz": "O 1.87 -0.25 0.33; F -1.62 0.89 -0.57; Si -0.24 -2.10 -1.24; F 0.72 2.15 -0.92; Si -1.56 -0.62 1.81; O -1.57 -1.85 -2.11; Si 3.19 0.11 -0.51; O -2.95 -0.99 1.05; O -0.56 -3.24 -0.13; O -1.72 0.73 2.72; O 2.82 1.06 -1.80"}, "highest_top": {"distance_from_the_lowest_site_Å": 3.5, "film's_bonds_changed_since_then": {"made": {"Si–F": 1, "Si–O": 1}}, "neighbours_Å": "O 2.21", "guest's_Bader_charge_e": 0.22, "cell's_moment_μB": 5.0, "guest's_Hirshfeld_moment_μB": 4.6, "highest_filled_level": {"over_the_film's_valence_edge_eV": 4.18, "share_on_the_guest": 0.66}, "lowest_empty_level": {"over_the_film's_valence_edge_eV": 5.71, "share_on_the_guest": 0.69}, "film's_strain_energy_eV": 0.55, "atoms_within_3.6_Å_of_the_guest_xyz": "O -2.20 -0.21 0.11; Si -2.60 1.04 -0.91; F -0.76 1.54 2.65; F -1.77 1.45 -2.20; Si -2.65 -1.80 0.35; O 0.99 2.94 1.25; O -2.02 -2.63 -0.86; O -2.00 -2.16 1.78; O 3.43 -0.88 -0.16; Si 0.62 2.31 2.68"}, "hops": [{"top_eV": 0.54, "neighbours_at_the_top_Å": "F 1.91, O 2.04, F 2.39, Si 2.46, Si 2.48", "next_site_eV": 0.11, "neighbours_there_Å": "F 1.88, O 2.25, Si 2.38, F 2.43", "guest_moves_Å": 0.9, "film's_largest_move_Å": 2.0}, {"top_eV": 1.57, "neighbours_at_the_top_Å": "F 1.96, O 2.29, Si 2.39, O 2.49, O 2.54", "next_site_eV": 0.76, "neighbours_there_Å": "F 1.88, O 2.26, Si 2.38, O 2.71", "guest_moves_Å": 1.7, "film's_largest_move_Å": 2.3, "lesser_sites_passed": 1}, {"top_eV": 1.76, "neighbours_at_the_top_Å": "O 2.25, Si 2.42, F 2.67", "next_site_eV": 0.65, "neighbours_there_Å": "O 1.92, O 2.26, Si 2.31, O 2.75", "guest_moves_Å": 1.6, "film's_largest_move_Å": 1.8}, {"top_eV": 1.77, "neighbours_at_the_top_Å": "O 2.21", "next_site_eV": 1.11, "neighbours_there_Å": "O 2.74", "guest_moves_Å": 2.1, "film's_largest_move_Å": 2.2}, {"top_eV": 1.45, "neighbours_at_the_top_Å": "O 2.43", "next_site_eV": 0.75, "neighbours_there_Å": "O 1.90, O 2.19, Si 2.34, F 2.60", "guest_moves_Å": 5.7, "film's_largest_move_Å": 1.2, "lesser_sites_passed": 3}, {"top_eV": 1.09, "neighbours_at_the_top_Å": "O 1.88, O 2.33, Si 2.33", "next_site_eV": 0.95, "neighbours_there_Å": "O 1.88, O 2.21, Si 2.36", "guest_moves_Å": 1.7, "film's_largest_move_Å": 1.5}], "film's_bonds_changed_at_the_end": {"broken": {"Si–O": 1}, "made": {"Si–F": 1, "Si–O": 1}}, "lasting_change_in_the_film_eV": 0.0}}, "cell 2": {"search": "3 paths that a learned potential proposed, 277 pulls (31 of them drawing together atoms of the film that had lost a bond) and 7 bands met 169 sites and 28 converged saddles, in 10,671 force calls, of which the last 3,764 gained little or nothing.", "r²SCAN": {"lowest_site": {"film's_bonds_changed": {"broken": {"Si–O": 1}}, "neighbours_Å": "O 1.91, F 2.24, Si 2.36, O 2.47", "guest's_Bader_charge_e": 0.75, "cell's_moment_μB": 3.0, "guest's_Hirshfeld_moment_μB": 2.58, "highest_filled_level": {"over_the_film's_valence_edge_eV": 4.02, "share_on_the_guest": 0.77}, "lowest_empty_level": {"over_the_film's_valence_edge_eV": 5.37, "share_on_the_guest": 0.66}, "film's_strain_energy_eV": 6.54, "atoms_within_3.6_Å_of_the_guest_xyz": "O -0.50 0.86 1.63; F 0.48 -1.32 -1.75; Si 2.13 0.89 -0.48; O -2.02 -1.35 0.44; Si 0.46 0.87 2.92; O -0.19 -2.33 2.03; O 3.16 -0.44 -0.66; O 1.40 -0.46 2.99; Si -1.61 -2.65 1.36; O 2.32 1.68 -1.95; O -3.33 0.35 -0.98; O 2.91 1.95 0.51"}, "highest_top": {"distance_from_the_lowest_site_Å": 8.6, "film's_bonds_changed_since_then": {"made": {"Si–O": 1}}, "neighbours_Å": "O 2.10, O 2.11, Si 2.49", "guest's_Bader_charge_e": 0.27, "cell's_moment_μB": 3.0, "guest's_Hirshfeld_moment_μB": 2.66, "highest_filled_level": {"over_the_film's_valence_edge_eV": 3.81, "share_on_the_guest": 0.67}, "lowest_empty_level": {"over_the_film's_valence_edge_eV": 5.35, "share_on_the_guest": 0.66}, "film's_strain_energy_eV": 2.63, "atoms_within_3.6_Å_of_the_guest_xyz": "O -1.49 1.11 -0.96; O 1.56 -0.78 1.18; Si -0.08 1.42 -2.05; Si 0.85 -2.34 1.19; Si 2.14 0.63 1.87; O -1.28 -1.66 -2.11; O -2.68 0.47 1.23; O 0.86 1.29 2.59; O 1.42 2.05 -1.76; Si -2.96 0.78 -0.32; O 2.64 1.58 0.67; O -0.67 -2.60 1.74; O -0.14 0.40 -3.33; O 1.25 -3.20 -0.12; Si 2.72 2.20 -0.84"}, "hops": [{"top_eV": 1.64, "neighbours_at_the_top_Å": "O 2.22", "next_site_eV": 0.98, "neighbours_there_Å": "none (the nearest is O at 3.17)", "guest_moves_Å": 3.7, "film's_largest_move_Å": 1.9}, {"top_eV": 1.59, "neighbours_at_the_top_Å": "O 2.27", "next_site_eV": 0.99, "neighbours_there_Å": "O 1.90, O 2.31, Si 2.33", "guest_moves_Å": 2.5, "film's_largest_move_Å": 2.0}, {"top_eV": 1.28, "neighbours_at_the_top_Å": "O 1.88, Si 2.34, O 2.57", "next_site_eV": 0.71, "neighbours_there_Å": "O 1.91, O 2.25, Si 2.34, O 2.36", "guest_moves_Å": 1.4, "film's_largest_move_Å": 0.6}, {"top_eV": 1.91, "neighbours_at_the_top_Å": "O 1.97, O 2.18, Si 2.46, Si 2.52", "next_site_eV": 0.7, "neighbours_there_Å": "O 1.92, O 2.31, Si 2.33", "guest_moves_Å": 2.2, "film's_largest_move_Å": 1.6, "lesser_sites_passed": 1}, {"top_eV": 2.12, "neighbours_at_the_top_Å": "O 2.10, O 2.11, Si 2.49", "next_site_eV": 1.01, "neighbours_there_Å": "O 1.89, O 2.21, Si 2.33, O 2.59", "guest_moves_Å": 2.6, "film's_largest_move_Å": 1.5, "lesser_sites_passed": 3}, {"top_eV": 1.74, "neighbours_at_the_top_Å": "O 1.87, Si 2.33, O 2.55, F 2.60", "next_site_eV": 0.99, "neighbours_there_Å": "O 1.90, F 2.22, Si 2.34, O 2.62", "guest_moves_Å": 1.4, "film's_largest_move_Å": 0.8}], "film's_bonds_changed_at_the_end": {"broken": {"Si–O": 1}, "made": {"Si–O": 1}}, "lasting_change_in_the_film_eV": 0.0}}, "cell 3": {"search": "11 paths that a learned potential proposed, 369 pulls (79 of them drawing together atoms of the film that had lost a bond) and 17 bands met 221 sites and 56 converged saddles, in 17,472 force calls, of which the last 7,248 gained little or nothing.", "r²SCAN": {"lowest_site": {"film's_bonds_changed": {"broken": {"Si–O": 2}}, "neighbours_Å": "O 1.69, O 2.29, Si 2.34, Si 2.43, O 2.62", "guest's_Bader_charge_e": 0.44, "cell's_moment_μB": 1.0, "guest's_Hirshfeld_moment_μB": 0.67, "highest_filled_level": {"over_the_film's_valence_edge_eV": 3.47, "share_on_the_guest": 0.56}, "lowest_empty_level": {"over_the_film's_valence_edge_eV": 5.06, "share_on_the_guest": 0.54}, "film's_strain_energy_eV": 10.39, "atoms_within_3.6_Å_of_the_guest_xyz": "O -0.79 1.34 0.66; O 0.83 -1.71 1.27; Si 2.05 0.92 -0.65; Si -0.82 0.48 -2.24; O 1.05 -2.09 -1.16; Si 0.67 -2.93 0.17; O 2.89 -0.22 -1.55; O 3.03 1.25 0.63; O -2.43 0.81 -2.22; O -3.20 -1.05 -0.45; O 2.01 2.30 -1.56; O -0.70 -0.77 -3.28; O -0.87 -3.33 0.18; O -0.12 1.73 -3.04; O 0.31 -0.47 3.46; Si 2.35 -1.63 -2.08; Si 1.14 -1.71 2.90"}, "highest_top": {"distance_from_the_lowest_site_Å": 2.9, "film's_bonds_changed_since_then": {"made": {"Si–O": 2}}, "neighbours_Å": "O 2.11, O 2.16, O 2.19, Si 2.44", "guest's_Bader_charge_e": 0.31, "cell's_moment_μB": 3.0, "guest's_Hirshfeld_moment_μB": 2.63, "highest_filled_level": {"over_the_film's_valence_edge_eV": 3.72, "share_on_the_guest": 0.68}, "lowest_empty_level": {"over_the_film's_valence_edge_eV": 5.08, "share_on_the_guest": 0.68}, "film's_strain_energy_eV": 3.48, "atoms_within_3.6_Å_of_the_guest_xyz": "O 0.49 0.92 -1.83; O 0.81 -1.17 1.63; O -1.22 1.13 1.42; Si 0.85 2.22 -0.55; Si -2.20 -0.35 1.35; O 1.96 2.32 0.72; Si -1.68 2.55 0.71; O -0.49 3.12 -0.24; Si 1.65 0.16 -2.72; Si 2.48 -1.14 1.67; O 3.15 -0.73 0.28; O 1.18 -1.38 -2.73; O -1.60 -1.30 2.57; Si -0.21 -2.08 2.63; O -3.11 -1.30 0.35"}, "hops": [{"top_eV": 1.46, "neighbours_at_the_top_Å": "O 1.75, Si 2.39, O 2.46, O 2.47", "next_site_eV": 0.58, "neighbours_there_Å": "O 1.84, O 2.16, O 2.36, Si 2.38", "guest_moves_Å": 1.1, "film's_largest_move_Å": 1.7}, {"top_eV": 2.64, "neighbours_at_the_top_Å": "O 2.11, O 2.16, O 2.19, Si 2.44", "next_site_eV": 1.44, "neighbours_there_Å": "O 1.94, Si 2.31, O 2.42", "guest_moves_Å": 3.5, "film's_largest_move_Å": 1.5, "lesser_sites_passed": 6}, {"top_eV": 2.46, "neighbours_at_the_top_Å": "O 2.18, O 2.29, Si 2.31, O 2.42", "next_site_eV": 0.92, "neighbours_there_Å": "O 1.67, O 2.25, Si 2.34, Si 2.46", "guest_moves_Å": 2.2, "film's_largest_move_Å": 2.2, "lesser_sites_passed": 2}, {"top_eV": 2.01, "neighbours_at_the_top_Å": "O 1.80, O 2.37, Si 2.41", "next_site_eV": 0.6, "neighbours_there_Å": "O 1.84, O 1.89, Si 2.41, Si 2.49", "guest_moves_Å": 2.5, "film's_largest_move_Å": 3.5, "lesser_sites_passed": 2}, {"top_eV": 1.99, "neighbours_at_the_top_Å": "O 1.85, Si 2.33, O 2.75", "next_site_eV": 1.04, "neighbours_there_Å": "O 1.89, F 2.32, Si 2.34", "guest_moves_Å": 3.7, "film's_largest_move_Å": 2.2, "lesser_sites_passed": 1}, {"top_eV": 2.34, "neighbours_at_the_top_Å": "O 1.92, Si 2.31, F 2.45, O 2.47", "next_site_eV": 2.44, "neighbours_there_Å": "O 1.93, O 2.18, Si 2.32, F 2.57", "guest_moves_Å": 1.5, "film's_largest_move_Å": 0.8}], "film's_bonds_changed_at_the_end": {"broken": {"Si–O": 1}, "made": {"Si–Si": 1, "Si–O": 2}}, "lasting_change_in_the_film_eV": 0.0}}}, "doubts": ["Some of these results are doubtful; see the notes after them."], "notes_on_the_results": {"doubts": ["At the lowest site in cell 1, the state in PBEsol has a moment of about 1 μB, but the structure was found with 3.", "At the highest top in cell 1, the state in r²SCAN, r²SCAN+rVV10, PBEsol, HSE06 and DD-PBE0 has a moment of about 5 μB, but the structure was found with 3.", "In cell 1 the single points put the barrier far from the search's own, so an electronic state probably differs.", "In cell 2 the single points put the barrier far from the search's own, so an electronic state probably differs.", "At the highest top in cell 3, the state in r²SCAN, r²SCAN+rVV10, PBEsol, HSE06 and DD-PBE0 has a moment of about 3 μB, but the structure was found with 1."]}, "run_times": ["further relaxations at one charge, in r²SCAN at the searches' cutoff, in our DFT code, 3 runs (113 atoms): 268 to 299 s each on one H100.", "a stretch of the search for hops, in r²SCAN at the searches' cutoff, in our DFT code, 7 runs (113 atoms): 1,084 to 4,231 s each on one H100.", "searches for saddles and their ends with a learned potential, and not DFT, 6 runs (113 atoms): 326 to 591 s each on one shared H100.", "saddles from proposed paths, in r²SCAN at the searches' cutoff, in our DFT code, 3 runs (113 atoms): 322 to 1,288 s each on one H100.", "single points in r²SCAN, with the search for lower states, in our DFT code, 9 runs (112 to 113 atoms): 293 to 1,469 s each on 8 vCPUs (AMD EPYC 9755).", "single points in r²SCAN, then r²SCAN+rVV10, then PBEsol, with the search for lower states, in our DFT code, 8 runs (113 atoms): 285 to 428 s each on 8 vCPUs (AMD EPYC 9755).", "single points in HSE06, then DD-PBE0, with the search for lower states, in our DFT code, 8 runs (113 atoms): 34 to 58 s each on one H100.", "relaxations of the film with the guest taken out, in r²SCAN at the searches' cutoff, in our DFT code, 3 runs (112 atoms): 278 to 304 s each on 4 vCPUs (AMD EPYC 9755)."]}